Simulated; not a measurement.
{"formula": "CH5ClNO3PZn", "space_group": "P2_1/c", "property": "infrared spectrum", "method": {"name": "r²SCAN+rVV10, from the harmonic vibrations at Γ and the Born charges, with the response to a field in r²SCAN", "program": "dft", "known_error": "In our tests of r²SCAN on 200 measured infrared and Raman lines of 41 crystals, half of the frequencies were within 1.6% and nine in ten within 7%, soft ones worst, but no intensity was compared with a measurement."}, "notes": ["By symmetry, the optical modes are 39Ag + 39Bg, seen in Raman spectra alone; and 38Au + 37Bu, seen in infrared spectra alone.", "Only a few kinds of bond are examined in naming a mode's motion, so it may also stretch others.", "The lines are at their harmonic, transverse frequencies. Stability away from Γ wasn't calculated. Intensities are areas, averaged over directions and for a mole of the formula as it's written. A relative one has the largest as 100, and is null where symmetry forbids the line. Brackets give the direction of the field that is absorbed. Only the main shares of the kinetic energy are given.", "Harmonic stretches of bonds to H lie several per cent above the real ones.", "The remaining notes are on the crystal's structure and ground state.", "The gap in r²SCAN+rVV10 is typically 20 to 30% too narrow, by our tests."], "caution": "Some of these results are doubtful; see the notes after them.", "structure": {"cell": {"a": 4.686, "b": 15.547, "c": 8.074, "beta": 107.23}, "sites": [["N", "4e", 0.2089, 0.1039, 0.1727], ["H", "4e", 0.0816, 0.527, 0.2366], ["H", "4e", 0.0421, 0.1326, 0.0767], ["H", "4e", 0.2762, 0.0408, 0.4115], ["H", "4e", 0.2856, 0.0518, 0.1195], ["H", "4e", 0.3854, 0.1471, 0.2116], ["Zn", "4e", 0.4166, 0.6807, 0.8296], ["C", "4e", 0.0955, 0.0738, 0.3163], ["P", "4e", 0.0487, 0.6629, 0.0864], ["O", "4e", 0.2078, 0.6202, 0.9689], ["O", "4e", 0.2097, 0.2212, 0.5068], ["O", "4e", 0.2688, 0.7077, 0.241], ["Cl", "4e", 0.4469, 0.5869, 0.625]], "relaxed_in": "r²SCAN+rVV10", "starting_structure": "a measured one from the Crystallography Open Database"}, "values": {"infrared_active_lines": 75, "strongest_line_cm-1": 3112, "its_intensity_km_per_mol": 859, "total_intensity_km_per_mol": 6242, "highest_polar_longitudinal_frequency_cm-1": 3394, "lines": [{"frequency_cm-1": 31, "symmetry": "Ag", "relative_intensity": null, "raman_active": true, "kinetic_energy": "Zn 37%, O 26%, P 16%"}, {"frequency_cm-1": 39, "symmetry": "Ag", "relative_intensity": null, "raman_active": true, "kinetic_energy": "Zn 36%, O 22%"}, {"frequency_cm-1": 42, "symmetry": "Au (∥ b)", "relative_intensity": 0, "raman_active": false, "kinetic_energy": "Zn 30%, O 25%, Cl 17%"}, {"frequency_cm-1": 54, "symmetry": "Bg", "relative_intensity": null, "raman_active": true, "kinetic_energy": "Zn 35%, O 29%"}, {"frequency_cm-1": 62, "symmetry": "Ag", "relative_intensity": null, "raman_active": true, "kinetic_energy": "Zn 33%, O 25%, Cl 19%"}, {"frequency_cm-1": 65, "symmetry": "Au (∥ b)", "relative_intensity": 0, "raman_active": false, "kinetic_energy": "Cl 62%"}, {"frequency_cm-1": 66, "symmetry": "Bg", "relative_intensity": null, "raman_active": true, "kinetic_energy": "Cl 31%, Zn 31%, O 24%"}, {"frequency_cm-1": 69, "symmetry": "Bg", "relative_intensity": null, "raman_active": true, "kinetic_energy": "Cl 37%, Zn 22%, O 19%"}, {"frequency_cm-1": 83, "symmetry": "Bu (⊥ b)", "relative_intensity": 0, "raman_active": false, "kinetic_energy": "O 48%, Cl 22%, Zn 21%"}, {"frequency_cm-1": 88, "symmetry": "Au (∥ b)", "relative_intensity": 0, "raman_active": false, "kinetic_energy": "O 51%, Cl 28%"}, {"frequency_cm-1": 88, "symmetry": "Ag", "relative_intensity": null, "raman_active": true, "kinetic_energy": "Cl 70%, O 19%"}, {"frequency_cm-1": 94, "symmetry": "Bu (⊥ b)", "relative_intensity": 0, "raman_active": false, "kinetic_energy": "Cl 39%, Zn 33%, O 15%"}, {"frequency_cm-1": 100, "symmetry": "Bg", "relative_intensity": null, "raman_active": true, "kinetic_energy": "Cl 51%, O 36%"}, {"frequency_cm-1": 107, "symmetry": "Ag", "relative_intensity": null, "raman_active": true, "kinetic_energy": "O 64%, Cl 17%", "motion": "turns PO₃ groups"}, {"frequency_cm-1": 109, "symmetry": "Bu (⊥ b)", "relative_intensity": 3, "raman_active": false, "kinetic_energy": "Cl 70%"}, {"frequency_cm-1": 109, "symmetry": "Bg", "relative_intensity": null, "raman_active": true, "kinetic_energy": "Cl 28%, Zn 28%, O 22%"}, {"frequency_cm-1": 111, "symmetry": "Au (∥ b)", "relative_intensity": 0, "raman_active": false, "kinetic_energy": "Cl 29%, Zn 25%, O 24%"}, {"frequency_cm-1": 112, "symmetry": "Bu (⊥ b)", "relative_intensity": 6, "raman_active": false, "kinetic_energy": "O 51%, Cl 27%"}, {"frequency_cm-1": 118, "symmetry": "Ag", "relative_intensity": null, "raman_active": true, "kinetic_energy": "Cl 47%, O 19%, Zn 17%"}, {"frequency_cm-1": 123, "symmetry": "Bg", "relative_intensity": null, "raman_active": true, "kinetic_energy": "O 40%, Cl 24%, N 17%"}, {"frequency_cm-1": 123, "symmetry": "Bu (⊥ b)", "relative_intensity": 0, "raman_active": false, "kinetic_energy": "O 33%, Zn 22%, P 19%"}, {"frequency_cm-1": 128, "symmetry": "Au (∥ b)", "relative_intensity": 2, "raman_active": false, "kinetic_energy": "O 50%, Zn 28%"}, {"frequency_cm-1": 134, "symmetry": "Ag", "relative_intensity": null, "raman_active": true, "kinetic_energy": "Cl 30%, Zn 27%, O 22%"}, {"frequency_cm-1": 138, "symmetry": "Bg", "relative_intensity": null, "raman_active": true, "kinetic_energy": "O 41%, Zn 38%"}, {"frequency_cm-1": 147, "symmetry": "Au (∥ b)", "relative_intensity": 1, "raman_active": false, "kinetic_energy": "Cl 43%, O 30%"}, {"frequency_cm-1": 159, "symmetry": "Ag", "relative_intensity": null, "raman_active": true, "kinetic_energy": "O 46%, Zn 31%"}, {"frequency_cm-1": 163, "symmetry": "Bu (⊥ b)", "relative_intensity": 6, "raman_active": false, "kinetic_energy": "O 47%, Zn 26%"}, {"frequency_cm-1": 164, "symmetry": "Bg", "relative_intensity": null, "raman_active": true, "kinetic_energy": "C 23%, O 21%, N 17%"}, {"frequency_cm-1": 168, "symmetry": "Au (∥ b)", "relative_intensity": 0, "raman_active": false, "kinetic_energy": "O 29%, C 26%, Zn 18%"}, {"frequency_cm-1": 172, "symmetry": "Au (∥ b)", "relative_intensity": 9, "raman_active": false, "kinetic_energy": "N 37%, H 26%, Zn 17%"}, {"frequency_cm-1": 174, "symmetry": "Bg", "relative_intensity": null, "raman_active": true, "kinetic_energy": "N 23%, Cl 19%, C 16%"}, {"frequency_cm-1": 181, "symmetry": "Ag", "relative_intensity": null, "raman_active": true, "kinetic_energy": "N 42%, H 23%"}, {"frequency_cm-1": 196, "symmetry": "Au (∥ b)", "relative_intensity": 0, "raman_active": false, "kinetic_energy": "N 50%, H 25%"}, {"frequency_cm-1": 197, "symmetry": "Bg", "relative_intensity": null, "raman_active": true, "kinetic_energy": "N 47%, H 30%", "motion": "turns CH₅N groups"}, {"frequency_cm-1": 197, "symmetry": "Bu (⊥ b)", "relative_intensity": 3, "raman_active": false, "kinetic_energy": "N 47%, H 19%"}, {"frequency_cm-1": 200, "symmetry": "Bu (⊥ b)", "relative_intensity": 6, "raman_active": false, "kinetic_energy": "N 39%, H 30%"}, {"frequency_cm-1": 204, "symmetry": "Ag", "relative_intensity": null, "raman_active": true, "kinetic_energy": "N 45%, H 29%"}, {"frequency_cm-1": 237, "symmetry": "Bu (⊥ b)", "relative_intensity": 4, "raman_active": false, "kinetic_energy": "C 23%, Zn 20%, O 18%"}, {"frequency_cm-1": 237, "symmetry": "Ag", "relative_intensity": null, "raman_active": true, "kinetic_energy": "C 23%, H 19%, O 18%"}, {"frequency_cm-1": 259, "symmetry": "Au (∥ b)", "relative_intensity": 6, "raman_active": false, "kinetic_energy": "Zn 31%, O 18%, H 18%"}, {"frequency_cm-1": 266, "symmetry": "Bg", "relative_intensity": null, "raman_active": true, "kinetic_energy": "Zn 33%, H 16%, O 16%"}, {"frequency_cm-1": 268, "symmetry": "Au (∥ b)", "relative_intensity": 0, "raman_active": false, "kinetic_energy": "N 33%, H 20%, O 17%"}, {"frequency_cm-1": 273, "symmetry": "Ag", "relative_intensity": null, "raman_active": true, "kinetic_energy": "O 47%, Zn 17%"}, {"frequency_cm-1": 275, "symmetry": "Bu (⊥ b)", "relative_intensity": 21, "raman_active": false, "kinetic_energy": "O 45%, Zn 16%"}, {"frequency_cm-1": 278, "symmetry": "Au (∥ b)", "relative_intensity": 6, "raman_active": false, "kinetic_energy": "O 42%, Cl 22%"}, {"frequency_cm-1": 279, "symmetry": "Bg", "relative_intensity": null, "raman_active": true, "kinetic_energy": "O 33%, N 18%"}, {"frequency_cm-1": 284, "symmetry": "Bg", "relative_intensity": null, "raman_active": true, "kinetic_energy": "O 35%, N 24%, H 15%"}, {"frequency_cm-1": 285, "symmetry": "Bu (⊥ b)", "relative_intensity": 4, "raman_active": false, "kinetic_energy": "N 31%, H 18%, Zn 15%"}, {"frequency_cm-1": 286, "symmetry": "Ag", "relative_intensity": null, "raman_active": true, "kinetic_energy": "N 36%, H 16%, O 16%"}, {"frequency_cm-1": 295, "symmetry": "Au (∥ b)", "relative_intensity": 2, "raman_active": false, "kinetic_energy": "Cl 46%, Zn 33%"}, {"frequency_cm-1": 303, "symmetry": "Bu (⊥ b)", "relative_intensity": 5, "raman_active": false, "kinetic_energy": "Cl 64%, Zn 25%"}, {"frequency_cm-1": 310, "symmetry": "Ag", "relative_intensity": null, "raman_active": true, "kinetic_energy": "Cl 70%, Zn 27%"}, {"frequency_cm-1": 311, "symmetry": "Bg", "relative_intensity": null, "raman_active": true, "kinetic_energy": "Cl 61%, Zn 28%"}, {"frequency_cm-1": 330, "symmetry": "Bu (⊥ b)", "relative_intensity": 2, "raman_active": false, "kinetic_energy": "O 47%, H 40%"}, {"frequency_cm-1": 331, "symmetry": "Ag", "relative_intensity": null, "raman_active": true, "kinetic_energy": "O 47%, H 40%"}, {"frequency_cm-1": 346, "symmetry": "Au (∥ b)", "relative_intensity": 2, "raman_active": false, "kinetic_energy": "O 45%, H 35%"}, {"frequency_cm-1": 350, "symmetry": "Bg", "relative_intensity": null, "raman_active": true, "kinetic_energy": "O 48%, H 31%"}, {"frequency_cm-1": 381, "symmetry": "Au (∥ b)", "relative_intensity": 0, "raman_active": false, "kinetic_energy": "H 52%, O 38%"}, {"frequency_cm-1": 381, "symmetry": "Bg", "relative_intensity": null, "raman_active": true, "kinetic_energy": "H 55%, O 35%"}, {"frequency_cm-1": 385, "symmetry": "Bu (⊥ b)", "relative_intensity": 5, "raman_active": false, "kinetic_energy": "H 48%, O 44%"}, {"frequency_cm-1": 386, "symmetry": "Ag", "relative_intensity": null, "raman_active": true, "kinetic_energy": "H 48%, O 44%"}, {"frequency_cm-1": 449, "symmetry": "Bu (⊥ b)", "relative_intensity": 9, "raman_active": false, "kinetic_energy": "O 86%"}, {"frequency_cm-1": 450, "symmetry": "Ag", "relative_intensity": null, "raman_active": true, "kinetic_energy": "O 86%"}, {"frequency_cm-1": 459, "symmetry": "Au (∥ b)", "relative_intensity": 0, "raman_active": false, "kinetic_energy": "O 85%"}, {"frequency_cm-1": 460, "symmetry": "Bg", "relative_intensity": null, "raman_active": true, "kinetic_energy": "O 84%"}, {"frequency_cm-1": 488, "symmetry": "Bg", "relative_intensity": null, "raman_active": true, "kinetic_energy": "O 55%, P 23%", "motion": "bends PO₃ groups"}, {"frequency_cm-1": 490, "symmetry": "Au (∥ b)", "relative_intensity": 1, "raman_active": false, "kinetic_energy": "O 54%, P 23%", "motion": "bends PO₃ groups"}, {"frequency_cm-1": 492, "symmetry": "Ag", "relative_intensity": null, "raman_active": true, "kinetic_energy": "O 53%, P 21%, H 15%", "motion": "bends PO₃ groups"}, {"frequency_cm-1": 495, "symmetry": "Bu (⊥ b)", "relative_intensity": 5, "raman_active": false, "kinetic_energy": "O 53%, P 21%, H 15%", "motion": "bends PO₃ groups"}, {"frequency_cm-1": 531, "symmetry": "Ag", "relative_intensity": null, "raman_active": true, "kinetic_energy": "O 41%, P 34%"}, {"frequency_cm-1": 533, "symmetry": "Bg", "relative_intensity": null, "raman_active": true, "kinetic_energy": "O 45%, P 33%"}, {"frequency_cm-1": 534, "symmetry": "Bu (⊥ b)", "relative_intensity": 2, "raman_active": false, "kinetic_energy": "O 40%, P 34%"}, {"frequency_cm-1": 536, "symmetry": "Au (∥ b)", "relative_intensity": 0, "raman_active": false, "kinetic_energy": "O 45%, P 33%"}, {"frequency_cm-1": 546, "symmetry": "Bu (⊥ b)", "relative_intensity": 2, "raman_active": false, "kinetic_energy": "O 68%", "motion": "bends PO₃ groups"}, {"frequency_cm-1": 546, "symmetry": "Ag", "relative_intensity": null, "raman_active": true, "kinetic_energy": "O 69%", "motion": "bends PO₃ groups"}, {"frequency_cm-1": 548, "symmetry": "Au (∥ b)", "relative_intensity": 12, "raman_active": false, "kinetic_energy": "O 67%", "motion": "bends PO₃ groups"}, {"frequency_cm-1": 561, "symmetry": "Bg", "relative_intensity": null, "raman_active": true, "kinetic_energy": "O 67%", "motion": "bends PO₃ groups"}, {"frequency_cm-1": 734, "symmetry": "Au (∥ b)", "relative_intensity": 12, "raman_active": false, "kinetic_energy": "C 33%, P 33%, H 17%", "motion": "stretches C–P"}, {"frequency_cm-1": 740, "symmetry": "Ag", "relative_intensity": null, "raman_active": true, "kinetic_energy": "P 33%, C 32%, H 17%", "motion": "stretches C–P"}, {"frequency_cm-1": 742, "symmetry": "Bg", "relative_intensity": null, "raman_active": true, "kinetic_energy": "P 32%, C 31%, O 19%", "motion": "stretches C–P"}, {"frequency_cm-1": 743, "symmetry": "Bu (⊥ b)", "relative_intensity": 5, "raman_active": false, "kinetic_energy": "P 33%, C 32%, O 17%", "motion": "stretches C–P"}, {"frequency_cm-1": 798, "symmetry": "Bg", "relative_intensity": null, "raman_active": true, "kinetic_energy": "H 68%, C 23%", "motion": "bends CH₅N groups"}, {"frequency_cm-1": 798, "symmetry": "Ag", "relative_intensity": null, "raman_active": true, "kinetic_energy": "H 68%, C 23%", "motion": "bends CH₅N groups"}, {"frequency_cm-1": 800, "symmetry": "Au (∥ b)", "relative_intensity": 0, "raman_active": false, "kinetic_energy": "H 69%, C 23%", "motion": "bends CH₅N groups"}, {"frequency_cm-1": 800, "symmetry": "Bu (⊥ b)", "relative_intensity": 6, "raman_active": false, "kinetic_energy": "H 69%, C 23%", "motion": "bends CH₅N groups"}, {"frequency_cm-1": 1003, "symmetry": "Au (∥ b)", "relative_intensity": 22, "raman_active": false, "kinetic_energy": "O 67%", "motion": "stretches P–O symmetrically"}, {"frequency_cm-1": 1007, "symmetry": "Bg", "relative_intensity": null, "raman_active": true, "kinetic_energy": "O 44%, C 24%, N 19%"}, {"frequency_cm-1": 1008, "symmetry": "Ag", "relative_intensity": null, "raman_active": true, "kinetic_energy": "O 33%, C 30%, N 23%"}, {"frequency_cm-1": 1011, "symmetry": "Bu (⊥ b)", "relative_intensity": 3, "raman_active": false, "kinetic_energy": "C 38%, N 29%, O 20%", "motion": "stretches C–N"}, {"frequency_cm-1": 1017, "symmetry": "Au (∥ b)", "relative_intensity": 3, "raman_active": false, "kinetic_energy": "C 35%, N 27%, H 20%", "motion": "stretches C–N"}, {"frequency_cm-1": 1020, "symmetry": "Bg", "relative_intensity": null, "raman_active": true, "kinetic_energy": "O 36%, C 19%, H 19%"}, {"frequency_cm-1": 1023, "symmetry": "Ag", "relative_intensity": null, "raman_active": true, "kinetic_energy": "O 46%, H 19%", "motion": "stretches P–O symmetrically"}, {"frequency_cm-1": 1024, "symmetry": "Bu (⊥ b)", "relative_intensity": 11, "raman_active": false, "kinetic_energy": "O 55%, H 19%", "motion": "stretches P–O symmetrically"}, {"frequency_cm-1": 1052, "symmetry": "Au (∥ b)", "relative_intensity": 0, "raman_active": false, "kinetic_energy": "H 74%", "motion": "bends CH₅N groups"}, {"frequency_cm-1": 1052, "symmetry": "Ag", "relative_intensity": null, "raman_active": true, "kinetic_energy": "H 73%", "motion": "bends CH₅N groups"}, {"frequency_cm-1": 1052, "symmetry": "Bu (⊥ b)", "relative_intensity": 9, "raman_active": false, "kinetic_energy": "H 74%", "motion": "bends CH₅N groups"}, {"frequency_cm-1": 1052, "symmetry": "Bg", "relative_intensity": null, "raman_active": true, "kinetic_energy": "H 75%", "motion": "bends CH₅N groups"}, {"frequency_cm-1": 1069, "symmetry": "Ag", "relative_intensity": null, "raman_active": true, "kinetic_energy": "H 59%, O 16%", "motion": "bends CH₅N groups"}, {"frequency_cm-1": 1072, "symmetry": "Bg", "relative_intensity": null, "raman_active": true, "kinetic_energy": "H 77%", "motion": "bends CH₅N groups"}, {"frequency_cm-1": 1074, "symmetry": "Bu (⊥ b)", "relative_intensity": 81, "raman_active": false, "kinetic_energy": "O 42%, H 26%, P 25%", "motion": "stretches P–O antisymmetrically"}, {"frequency_cm-1": 1076, "symmetry": "Au (∥ b)", "relative_intensity": 12, "raman_active": false, "kinetic_energy": "H 73%", "motion": "bends CH₅N groups"}, {"frequency_cm-1": 1081, "symmetry": "Ag", "relative_intensity": null, "raman_active": true, "kinetic_energy": "O 44%, P 33%, H 19%", "motion": "stretches P–O antisymmetrically"}, {"frequency_cm-1": 1087, "symmetry": "Bu (⊥ b)", "relative_intensity": 35, "raman_active": false, "kinetic_energy": "H 53%, O 17%, P 16%", "motion": "bends CH₅N groups"}, {"frequency_cm-1": 1113, "symmetry": "Au (∥ b)", "relative_intensity": 16, "raman_active": false, "kinetic_energy": "O 48%, P 40%", "motion": "stretches P–O antisymmetrically"}, {"frequency_cm-1": 1114, "symmetry": "Bu (⊥ b)", "relative_intensity": 56, "raman_active": false, "kinetic_energy": "O 55%, P 41%", "motion": "stretches P–O antisymmetrically"}, {"frequency_cm-1": 1117, "symmetry": "Ag", "relative_intensity": null, "raman_active": true, "kinetic_energy": "O 54%, P 41%", "motion": "stretches P–O antisymmetrically"}, {"frequency_cm-1": 1123, "symmetry": "Bg", "relative_intensity": null, "raman_active": true, "kinetic_energy": "O 52%, P 41%", "motion": "stretches P–O antisymmetrically"}, {"frequency_cm-1": 1136, "symmetry": "Au (∥ b)", "relative_intensity": 4, "raman_active": false, "kinetic_energy": "O 57%, P 38%", "motion": "stretches P–O antisymmetrically"}, {"frequency_cm-1": 1140, "symmetry": "Bg", "relative_intensity": null, "raman_active": true, "kinetic_energy": "O 59%, P 38%", "motion": "stretches P–O antisymmetrically"}, {"frequency_cm-1": 1327, "symmetry": "Bg", "relative_intensity": null, "raman_active": true, "kinetic_energy": "H 81%", "motion": "bends CH₅N groups"}, {"frequency_cm-1": 1327, "symmetry": "Ag", "relative_intensity": null, "raman_active": true, "kinetic_energy": "H 82%", "motion": "bends CH₅N groups"}, {"frequency_cm-1": 1333, "symmetry": "Au (∥ b)", "relative_intensity": 0, "raman_active": false, "kinetic_energy": "H 82%", "motion": "bends CH₅N groups"}, {"frequency_cm-1": 1333, "symmetry": "Bu (⊥ b)", "relative_intensity": 5, "raman_active": false, "kinetic_energy": "H 82%", "motion": "bends CH₅N groups"}, {"frequency_cm-1": 1356, "symmetry": "Ag", "relative_intensity": null, "raman_active": true, "kinetic_energy": "H 68%, C 26%", "motion": "bends CH₅N groups"}, {"frequency_cm-1": 1356, "symmetry": "Bg", "relative_intensity": null, "raman_active": true, "kinetic_energy": "H 68%, C 26%", "motion": "bends CH₅N groups"}, {"frequency_cm-1": 1357, "symmetry": "Bu (⊥ b)", "relative_intensity": 0, "raman_active": false, "kinetic_energy": "H 67%, C 27%", "motion": "bends CH₅N groups"}, {"frequency_cm-1": 1358, "symmetry": "Au (∥ b)", "relative_intensity": 0, "raman_active": false, "kinetic_energy": "H 67%, C 26%", "motion": "bends CH₅N groups"}, {"frequency_cm-1": 1434, "symmetry": "Ag", "relative_intensity": null, "raman_active": true, "kinetic_energy": "H 93%", "motion": "bends CH₅N groups"}, {"frequency_cm-1": 1434, "symmetry": "Bg", "relative_intensity": null, "raman_active": true, "kinetic_energy": "H 93%", "motion": "bends CH₅N groups"}, {"frequency_cm-1": 1440, "symmetry": "Au (∥ b)", "relative_intensity": 4, "raman_active": false, "kinetic_energy": "H 93%", "motion": "bends CH₅N groups"}, {"frequency_cm-1": 1442, "symmetry": "Bu (⊥ b)", "relative_intensity": 0, "raman_active": false, "kinetic_energy": "H 93%", "motion": "bends CH₅N groups"}, {"frequency_cm-1": 1504, "symmetry": "Ag", "relative_intensity": null, "raman_active": true, "kinetic_energy": "H 86%", "motion": "bends CH₅N groups"}, {"frequency_cm-1": 1505, "symmetry": "Bg", "relative_intensity": null, "raman_active": true, "kinetic_energy": "H 86%", "motion": "bends CH₅N groups"}, {"frequency_cm-1": 1514, "symmetry": "Au (∥ b)", "relative_intensity": 7, "raman_active": false, "kinetic_energy": "H 86%", "motion": "bends CH₅N groups"}, {"frequency_cm-1": 1515, "symmetry": "Bu (⊥ b)", "relative_intensity": 19, "raman_active": false, "kinetic_energy": "H 86%", "motion": "bends CH₅N groups"}, {"frequency_cm-1": 1615, "symmetry": "Ag", "relative_intensity": null, "raman_active": true, "kinetic_energy": "H 97%", "motion": "bends CH₅N groups"}, {"frequency_cm-1": 1619, "symmetry": "Bu (⊥ b)", "relative_intensity": 4, "raman_active": false, "kinetic_energy": "H 97%", "motion": "bends CH₅N groups"}, {"frequency_cm-1": 1622, "symmetry": "Bg", "relative_intensity": null, "raman_active": true, "kinetic_energy": "H 97%", "motion": "bends CH₅N groups"}, {"frequency_cm-1": 1624, "symmetry": "Au (∥ b)", "relative_intensity": 3, "raman_active": false, "kinetic_energy": "H 97%", "motion": "bends CH₅N groups"}, {"frequency_cm-1": 1662, "symmetry": "Au (∥ b)", "relative_intensity": 0, "raman_active": false, "kinetic_energy": "H 97%", "motion": "bends CH₅N groups"}, {"frequency_cm-1": 1663, "symmetry": "Bu (⊥ b)", "relative_intensity": 6, "raman_active": false, "kinetic_energy": "H 97%", "motion": "bends CH₅N groups"}, {"frequency_cm-1": 1669, "symmetry": "Bg", "relative_intensity": null, "raman_active": true, "kinetic_energy": "H 97%", "motion": "bends CH₅N groups"}, {"frequency_cm-1": 1670, "symmetry": "Ag", "relative_intensity": null, "raman_active": true, "kinetic_energy": "H 97%", "motion": "bends CH₅N groups"}, {"frequency_cm-1": 3062, "symmetry": "Bu (⊥ b)", "relative_intensity": 2, "raman_active": false, "kinetic_energy": "H 94%", "motion": "stretches C–H symmetrically"}, {"frequency_cm-1": 3062, "symmetry": "Au (∥ b)", "relative_intensity": 0, "raman_active": false, "kinetic_energy": "H 94%", "motion": "stretches C–H symmetrically"}, {"frequency_cm-1": 3062, "symmetry": "Ag", "relative_intensity": null, "raman_active": true, "kinetic_energy": "H 94%", "motion": "stretches C–H symmetrically"}, {"frequency_cm-1": 3062, "symmetry": "Bg", "relative_intensity": null, "raman_active": true, "kinetic_energy": "H 94%", "motion": "stretches C–H symmetrically"}, {"frequency_cm-1": 3109, "symmetry": "Au (∥ b)", "relative_intensity": 41, "raman_active": false, "kinetic_energy": "H 93%", "motion": "stretches N–H"}, {"frequency_cm-1": 3111, "symmetry": "Ag", "relative_intensity": null, "raman_active": true, "kinetic_energy": "H 93%", "motion": "stretches N–H"}, {"frequency_cm-1": 3112, "symmetry": "Bu (⊥ b)", "relative_intensity": 100, "raman_active": false, "kinetic_energy": "H 93%", "motion": "stretches N–H"}, {"frequency_cm-1": 3115, "symmetry": "Bg", "relative_intensity": null, "raman_active": true, "kinetic_energy": "H 93%", "motion": "stretches N–H"}, {"frequency_cm-1": 3132, "symmetry": "Au (∥ b)", "relative_intensity": 0, "raman_active": false, "kinetic_energy": "H 91%", "motion": "stretches C–H antisymmetrically"}, {"frequency_cm-1": 3132, "symmetry": "Bu (⊥ b)", "relative_intensity": 3, "raman_active": false, "kinetic_energy": "H 91%", "motion": "stretches C–H antisymmetrically"}, {"frequency_cm-1": 3134, "symmetry": "Ag", "relative_intensity": null, "raman_active": true, "kinetic_energy": "H 91%", "motion": "stretches C–H antisymmetrically"}, {"frequency_cm-1": 3134, "symmetry": "Bg", "relative_intensity": null, "raman_active": true, "kinetic_energy": "H 91%", "motion": "stretches C–H antisymmetrically"}, {"frequency_cm-1": 3281, "symmetry": "Ag", "relative_intensity": null, "raman_active": true, "kinetic_energy": "H 94%", "motion": "stretches N–H"}, {"frequency_cm-1": 3282, "symmetry": "Bg", "relative_intensity": null, "raman_active": true, "kinetic_energy": "H 94%", "motion": "stretches N–H"}, {"frequency_cm-1": 3282, "symmetry": "Au (∥ b)", "relative_intensity": 63, "raman_active": false, "kinetic_energy": "H 94%", "motion": "stretches N–H"}, {"frequency_cm-1": 3294, "symmetry": "Bu (⊥ b)", "relative_intensity": 18, "raman_active": false, "kinetic_energy": "H 94%", "motion": "stretches N–H"}, {"frequency_cm-1": 3382, "symmetry": "Ag", "relative_intensity": null, "raman_active": true, "kinetic_energy": "H 93%", "motion": "stretches N–H"}, {"frequency_cm-1": 3382, "symmetry": "Bg", "relative_intensity": null, "raman_active": true, "kinetic_energy": "H 93%", "motion": "stretches N–H"}, {"frequency_cm-1": 3386, "symmetry": "Au (∥ b)", "relative_intensity": 8, "raman_active": false, "kinetic_energy": "H 93%", "motion": "stretches N–H antisymmetrically"}, {"frequency_cm-1": 3386, "symmetry": "Bu (⊥ b)", "relative_intensity": 43, "raman_active": false, "kinetic_energy": "H 93%", "motion": "stretches N–H antisymmetrically"}]}, "ground_state": {"method": "r²SCAN+rVV10", "program": "dft", "energy_above_hull_meV_per_atom": 61, "magnetic_order": "none"}, "notes_on_the_results": {"notes": ["The second strongest line, at 1074 cm⁻¹, is 81% as strong as the strongest, so a small error could make them change places.", "The Born charges, as means over directions and each element's atoms, are −0.65 for N, 0.34 for H, 2.09 for Zn, −0.10 for C, 3.02 for P, −1.66 for O and −1.05 for Cl. A line's dipole needn't follow from the mean Born charges, since their principal values run from 0.00 to 1.16 for H, from −0.37 to 0.28 for C, from 2.35 to 3.56 for P, from −2.77 to −1.06 for O and from −1.41 to −0.81 for Cl."]}, "run_times": {"this_property": ["r²SCAN+rVV10 finite-difference Γ-point phonons with their ground state (52 atoms, 20 k-points): 14 min on 16 vCPUs (Intel Xeon).", "r²SCAN DFPT permittivity and Born charges with their ground state (52 atoms, 20 k-points, further k-points of its own for the field's response): 40 s on 16 vCPUs (Intel Xeon).", "Together these used 3.9 vCPU-hours."]}}